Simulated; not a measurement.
{"formula": "Os", "space_group": "P6_3/mmc", "property": "the elastic constants, and the bulk, shear and Young's moduli", "method": {"name": "small strains, starting from the crystal as relaxed in revPBE+D3", "program": "our DFT code", "run_in": "revPBE+D3", "as_run": ["Our DFT code strained the relaxed crystal, in revPBE+D3."], "in_general": "The cell is strained slightly along each independent direction, its atoms are relaxed, and the elastic constants are read from the stresses, in the ground state's own method and magnetic order. The moduli are Hill's means for a dense polycrystal at 0 K. They say how a perfect crystal gives at first, and nothing of when it yields or breaks. Our DFT code, VASP or ABINIT gives the forces and stresses, and our own scripts fit the constants to them. Outside our DFT code they also relax the atoms, and they correct VASP's stress for its cutoff."}, "notes": ["Our DFT code strained the relaxed crystal, in revPBE+D3."], "values": {"bulk_modulus_in_GPa": 430, "shear_modulus_in_GPa": 288, "Young's_modulus_in_GPa": 706}, "structure": {"cell": {"a": 2.728, "c": 4.312}, "sites": [["Os", "2c", "1/3", "2/3", 0.25]], "relaxed_in": "revPBE+D3", "starting_structure": "a measured one from the Crystallography Open Database"}, "notes_on_the_results": {"notes": ["Elastic constants in GPa (atoms relaxed under strains of about 2%, x along a and y in the plane of a and b): C₁₁ = 800, C₁₂ = 237, C₁₃ = 226, C₃₃ = 896, C₄₄ = 279.", "A polycrystal, by Hill's mean: bulk modulus 430 GPa, shear modulus 288 GPa, Young's modulus 706 GPa, Poisson's ratio 0.23."]}, "run_times": {"this_calculation": ["Our DFT code, revPBE+D3 relaxation in a fixed cell for the elastic constants, 2 runs (2 atoms, 17,100 k-points, 1 step): 7 to 8 s each on 4 vCPUs (Intel Xeon).", "Our DFT code, revPBE+D3 relaxation in a fixed cell for the elastic constants, 2 runs (2 atoms, 17,100 k-points, 3 steps): 38 to 39 s each on 16 vCPUs (Intel Xeon).", "Together these used 22 vCPU-minutes."]}}